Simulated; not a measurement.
{"property": "hyperfine couplings of a paramagnetic defect, as ESR and ENDOR would see them", "host": "β-Si₃N₄", "formula": "Si3N4", "defect": "Sb on a site of Si", "symbol": "Sb_Si", "charge": 0, "spin_S": "1/2", "method": "Every coupling is calculated by DFT, and not measured, in the plane-wave PAW program VASP 6.6.1 (a patched build), with the tensors as in Szász, Hornos, Marsman and Gali (Phys. Rev. B 88, 075202). Each is under its method's name: the screened hybrid HSE06; DD-PBE0, an unscreened hybrid with a share of 1/ε∞ = 0.248 of exact exchange (with ε∞ from r²SCAN in our DFT code); the meta-GGA r²SCAN; or the GGA PBEsol. With less exact exchange a trapped carrier tends to spread further. The cell has 168 sites, on r²SCAN's lattice from our DFT code, with the Γ point alone, a cutoff of 400 eV and the PAW files N, Sb_d_GW and Si_GW. The starting structure and the spin came from an earlier search over sites, shapes and spins, in r²SCAN and HSE06 in our DFT code. HSE06 relaxed it at that spin, aiming at forces under 0.05 eV/Å. Each method was then made self-consistent at that one structure and spin, from HSE06's orbitals. The contact term includes VASP's perturbative term for the core's polarisation at N, which VASP finds with a GGA's potential in every method. It leaves out the frozen core's polarisation at Sb and Si. The calculation is scalar-relativistic, with no spin–orbit coupling, and so has no g shift and no orbital term. It has no vibrations either. Nuclear spins, moments and abundances are from EasySpin's table, after Stone (IAEA INDC(NDS)-0658 and 0650).", "lab_check": "For nuclei other than transition-metal guests' own, the method passed its check against 73 measured couplings of 45 centres: HSE06's median error in a coupling's size was 7%, with 65 within 30%. DD-PBE0's was 7%, r²SCAN's 10% and PBEsol's 19%. HSE06's median error in 16 measured quadrupole couplings' sizes was 8%, and 58 of 71 centres had the point group of their source's model. Signs weren't checked, and many of the measured values were read from abstracts or from others' tables. Another 8 measured centres have no finished calculation.", "known_error": "In tests in HSE06 on a few centres, the largest coupling of the atom with the most spin changed by up to 7% in a cell twice as large (5 centres, in SiC, AlN, Si₃N₄ and HfO₂), by up to 3% with a higher cutoff and finer grids (9 centres), and by under 1% when relaxed further (10). In the first two of those tests, weaker couplings changed by up to 11% and 6%. All of those were at the Γ point. For five more centres in smaller cells of InGaZnO₄, In₂O₃ and ZnO, three of them at a mean-value point, the higher cutoff and finer grids changed none by over 4%. In narrower gaps the spin reaches further, and the errors are larger: for Se⁺ in Si, in PBEsol, 512 sites on a mesh changed the nearest Si's coupling by about 20%, and a weaker one by over a factor of two. Each PAW file was tested on a few small radicals or free ions, against all-electron X2C in PySCF in the same functional, with the coupling's operator by our own code. Each isotope below has VASP's error in a for the worst test with s-like spin, and for the worst with pure p or d spin, whose a comes from polarisation alone, where there was such a test. Those errors are percentages of the all-electron HSE06 value, and a positive one lies on the side away from zero. With p or d spin, much of r²SCAN's and PBEsol's difference from HSE06 in a is this error in the core's treatment, so b and the atoms' spins compare the functionals more fairly. The field gradients weren't tested in that way. Quadrupole couplings of B, Zn, Ga, Ge and In may be somewhat off. Searching 47 defects again, with three times the random moves, found a state that was over 0.1 eV lower at 5 of their 154 stable charges (3%), all in oxides.", "definitions": "Couplings are for H = S·A·I, with the state's whole spin S, and include the sign of the isotope's magnetic moment. The isotropic part a is the contact term. The axial part b is half of the dipolar principal value of largest size, so an axial tensor has a + 2b along its axis and a − b across it. At g = 2, 28.0 MHz splits a line by 1 mT. Vzz is the electric field gradient's principal value of largest size, and η is |Vxx − Vyy|/|Vzz|. In the methods other than HSE06, b and Vzz are from the principal values whose axes lie nearest to HSE06's. An atom's spin is the net spin, in electrons, of all the space that is nearer to it than to any other atom, so a vacancy's is shared among its neighbours. The parts by angular momentum are those within its PAW sphere, which misses much of a diffuse orbital and can take in some of a neighbour's. Places are in Å from the defect's middle. They and the axes are in the Cartesian frame of the primitive cell below. A small v is a vacancy.", "notes": ["In the search this charge was never the lowest, at any Fermi level in the gap, so it would be seen only out of equilibrium, as after light or irradiation."], "structure_in_HSE06": {"in_words": "One Sb lies on a 4-fold site of Si, with 4 N at 1.99 to 2.03 Å.", "atoms_as_element_x_y_z_spin": ["Sb 0.00 0.00 0.00 0.32", "N 1.44 -1.37 0.00 0.07", "N -1.55 -1.27 0.00 0.01", "N -0.30 0.88 -1.80 0.21", "N -0.31 0.88 1.80 0.21"]}, "spin_on_all_atoms_by_element": {"HSE06": {"N": 0.61, "Sb": 0.32, "Si": 0.07}, "DD-PBE0": {"N": 0.61, "Sb": 0.32, "Si": 0.07}, "r²SCAN": {"N": 0.61, "Sb": 0.32, "Si": 0.06}, "PBEsol": {"N": 0.61, "Sb": 0.3, "Si": 0.08}}, "isotopes": {"¹²¹Sb": {"I": "5/2", "γ/2π_MHz/T": 10.255, "Q_barn": -0.543, "natural_abundance_percent": 57.21, "tests_on_radicals": {"with s-like spin": {"all_electron_a_in_HSE06_MHz": 2781, "VASP's_error_percent": {"HSE06": 3, "r²SCAN": -2, "PBEsol": 7}}, "with pure p spin": {"all_electron_a_in_HSE06_MHz": -213, "VASP's_error_percent": {"HSE06": 0, "r²SCAN": 128, "PBEsol": -37}}, "VASP's_error_in_b_in_HSE06_percent": 0}}, "¹⁴N": {"I": "1", "γ/2π_MHz/T": 3.078, "Q_barn": 0.02044, "natural_abundance_percent": 99.632, "tests_on_radicals": {"with s-like spin": {"all_electron_a_in_HSE06_MHz": 127, "VASP's_error_percent": {"HSE06": 2, "r²SCAN": 13, "PBEsol": 5}}, "with pure p spin": {"all_electron_a_in_HSE06_MHz": 26.2, "VASP's_error_percent": {"HSE06": 6, "r²SCAN": 67, "PBEsol": 22}}, "VASP's_error_in_b_in_HSE06_percent": 3}}, "²⁹Si": {"I": "1/2", "γ/2π_MHz/T": -8.465, "natural_abundance_percent": 4.6832, "tests_on_radicals": {"with s-like spin": {"all_electron_a_in_HSE06_MHz": -416, "VASP's_error_percent": {"HSE06": 1, "r²SCAN": -5, "PBEsol": 2}}, "with pure p spin": {"all_electron_a_in_HSE06_MHz": -145, "VASP's_error_percent": {"HSE06": 3, "r²SCAN": -15, "PBEsol": 8}}, "VASP's_error_in_b_in_HSE06_percent": -1}}}, "about_the_shells": "No symmetry was imposed on the runs. The approximate point group has those of the crystal's operations that keep the nearby atoms within 0.07 Å (0.2 Å in a flexible network, if its bonds match), and the main spins and their couplings within 15%, in HSE06 or on a mesh if one was run. Spins and tensors are averaged over it, since the supercell and its k-point often have less symmetry than the defect. Where they split like nuclei by more than that, the group found is too low. A shell is the nuclei of one element that lie about as far from the defect's middle and whose principal values match within about 5% of the largest, by symmetry or by chance. Its values are their mean, and its place, neighbours and axis are those of one of them. Only the defect's own atoms, those with the most spin and the most strongly coupled are given, and none that lies nearly as close to the defect's image in the next cell. The values are for one frozen structure, whose spin can be gathered on fewer atoms than ESR finds. A real centre that hops or tunnels between like distortions shows their average, and one on another of the host's sites may differ.", "approximate_point_group": "Cs", "shells": [{"nucleus": "¹²¹Sb", "count": 1, "role": "the defect's own and the one with the most spin in HSE06", "place_Å": "0.00 0.00 0.00", "neighbours": "4 N at 1.99 to 2.03 Å", "spin_on_each_atom": {"HSE06": 0.323, "DD-PBE0": 0.322, "r²SCAN": 0.322, "PBEsol": 0.303}, "spin_in_its_sphere_in_HSE06": {"s": 0.212, "p": 0.049, "d": 0.025, "f": 0.023}, "isotropic_a_MHz": {"HSE06": 9931, "DD-PBE0": 9929, "r²SCAN": 10192, "PBEsol": 9802}, "axial_b_MHz": {"HSE06": 133, "DD-PBE0": 133, "r²SCAN": 128, "PBEsol": 91.9}, "principal_values_in_HSE06_MHz": [10196, 9837, 9760], "axis_of_b_in_HSE06": "0.52 0.85 0.00", "quadrupole_coupling_eQVzz/h_MHz": {"HSE06": -116, "DD-PBE0": -116, "r²SCAN": -109, "PBEsol": -93.0}, "η_in_HSE06": 0.87}, {"nucleus": "¹⁴N", "count": 2, "place_Å": "-0.31 0.88 1.80", "from_the_nearest_atom_with_the_most_spin_Å": 2.03, "neighbours": "2 Si at 1.67 to 1.70 Å and 1 Sb at 2.03 Å", "spin_on_each_atom": {"HSE06": 0.214, "DD-PBE0": 0.215, "r²SCAN": 0.214, "PBEsol": 0.205}, "spin_in_its_sphere_in_HSE06": {"s": 0.026, "p": 0.144}, "isotropic_a_MHz": {"HSE06": 74.3, "DD-PBE0": 74.3, "r²SCAN": 78.6, "PBEsol": 67.3}, "core's_part_of_a_in_HSE06_MHz": -10.2, "axial_b_MHz": {"HSE06": 11.2, "DD-PBE0": 11.2, "r²SCAN": 11.3, "PBEsol": 10.4}, "principal_values_in_HSE06_MHz": [96.7, 63.1, 63.0], "axis_of_b_in_HSE06": "-0.35 0.31 0.88", "quadrupole_coupling_eQVzz/h_MHz": {"HSE06": -2.07, "DD-PBE0": -2.07, "r²SCAN": -1.98, "PBEsol": -1.92}, "η_in_HSE06": 0.43}, {"nucleus": "¹⁴N", "count": 1, "place_Å": "1.44 -1.37 0.00", "from_the_nearest_atom_with_the_most_spin_Å": 1.99, "neighbours": "2 Si at 1.70 to 1.71 Å and 1 Sb at 1.99 Å", "spin_on_each_atom": {"HSE06": 0.07, "DD-PBE0": 0.07, "r²SCAN": 0.071, "PBEsol": 0.072}, "spin_in_its_sphere_in_HSE06": {"s": 0.01, "p": 0.045}, "isotropic_a_MHz": {"HSE06": 30.0, "DD-PBE0": 30.1, "r²SCAN": 32.2, "PBEsol": 29.5}, "core's_part_of_a_in_HSE06_MHz": -2.98, "axial_b_MHz": {"HSE06": 3.77, "DD-PBE0": 3.79, "r²SCAN": 3.83, "PBEsol": 3.7}, "principal_values_in_HSE06_MHz": [37.6, 26.5, 26.0], "axis_of_b_in_HSE06": "-0.68 0.73 0.00", "quadrupole_coupling_eQVzz/h_MHz": {"HSE06": -2.66, "DD-PBE0": -2.67, "r²SCAN": -2.61, "PBEsol": -2.48}, "η_in_HSE06": 0.52}, {"nucleus": "²⁹Si", "count": 1, "place_Å": "1.10 -3.04 0.00", "from_the_nearest_atom_with_the_most_spin_Å": 3.23, "neighbours": "4 N at 1.70 to 1.73 Å", "spin_on_each_atom": {"HSE06": 0.006, "DD-PBE0": 0.006, "r²SCAN": 0.006, "PBEsol": 0.006}, "spin_in_its_sphere_in_HSE06": {"s": 0.001, "p": 0.002, "d": 0.002}, "isotropic_a_MHz": {"HSE06": -10.0, "DD-PBE0": -10.0, "r²SCAN": -10.3, "PBEsol": -10.5}, "axial_b_MHz": {"HSE06": -1.11, "DD-PBE0": -1.12, "r²SCAN": -1.12, "PBEsol": -1.01}, "principal_values_in_HSE06_MHz": [-12.2, -8.93, -8.87], "axis_of_b_in_HSE06": "0.61 0.79 0.00"}, {"nucleus": "²⁹Si", "count": 2, "place_Å": "-0.15 -0.21 -3.06", "from_the_nearest_atom_with_the_most_spin_Å": 3.07, "neighbours": "4 N at 1.67 to 1.74 Å", "spin_on_each_atom": {"HSE06": 0.015, "DD-PBE0": 0.015, "r²SCAN": 0.015, "PBEsol": 0.017}, "spin_in_its_sphere_in_HSE06": {"s": 0.001, "p": 0.004, "d": 0.006}, "isotropic_a_MHz": {"HSE06": -6.34, "DD-PBE0": -6.41, "r²SCAN": -6.67, "PBEsol": -8.06}, "axial_b_MHz": {"HSE06": -2.5, "DD-PBE0": -2.51, "r²SCAN": -2.55, "PBEsol": -2.48}, "principal_values_in_HSE06_MHz": [-11.3, -3.95, -3.73], "axis_of_b_in_HSE06": "-0.37 0.89 0.26"}, {"nucleus": "¹⁴N", "count": 1, "place_Å": "2.69 1.13 0.00", "from_the_nearest_atom_with_the_most_spin_Å": 2.92, "neighbours": "3 Si at 1.75 Å", "spin_on_each_atom": {"HSE06": 0.045, "DD-PBE0": 0.045, "r²SCAN": 0.045, "PBEsol": 0.041}, "spin_in_its_sphere_in_HSE06": {"s": 0.003, "p": 0.018}, "isotropic_a_MHz": {"HSE06": 7.3, "DD-PBE0": 7.32, "r²SCAN": 8.65, "PBEsol": 5.47}, "core's_part_of_a_in_HSE06_MHz": -1.34, "axial_b_MHz": {"HSE06": 1.59, "DD-PBE0": 1.6, "r²SCAN": 1.67, "PBEsol": 1.41}, "principal_values_in_HSE06_MHz": [10.5, 5.72, 5.7], "axis_of_b_in_HSE06": "0.99 0.14 0.00", "quadrupole_coupling_eQVzz/h_MHz": {"HSE06": -2.12, "DD-PBE0": -2.12, "r²SCAN": -2.05, "PBEsol": -1.91}, "η_in_HSE06": 0.05}, {"nucleus": "²⁹Si", "count": 2, "place_Å": "-0.13 -0.21 -5.89", "from_the_nearest_atom_with_the_most_spin_Å": 5.89, "neighbours": "4 N at 1.71 to 1.74 Å", "spin_on_each_atom": {"HSE06": 0.003, "DD-PBE0": 0.003, "r²SCAN": 0.003, "PBEsol": 0.004}, "spin_in_its_sphere_in_HSE06": {"s": 0.001, "p": 0.001}, "isotropic_a_MHz": {"HSE06": -7.46, "DD-PBE0": -7.4, "r²SCAN": -8.43, "PBEsol": -9.71}, "axial_b_MHz": {"HSE06": -0.5, "DD-PBE0": -0.5, "r²SCAN": -0.54, "PBEsol": -0.56}, "principal_values_in_HSE06_MHz": [-8.46, -6.98, -6.95], "axis_of_b_in_HSE06": "0.03 0.77 0.64"}, {"nucleus": "¹⁴N", "count": 2, "place_Å": "-0.17 0.76 4.48", "from_the_nearest_atom_with_the_most_spin_Å": 4.54, "neighbours": "3 Si at 1.71 to 1.74 Å", "spin_on_each_atom": {"HSE06": 0.009, "DD-PBE0": 0.009, "r²SCAN": 0.01, "PBEsol": 0.01}, "spin_in_its_sphere_in_HSE06": {"s": 0.002, "p": 0.004}, "isotropic_a_MHz": {"HSE06": 4.88, "DD-PBE0": 4.88, "r²SCAN": 5.33, "PBEsol": 5.32}, "core's_part_of_a_in_HSE06_MHz": -0.22, "axial_b_MHz": {"HSE06": 0.42, "DD-PBE0": 0.42, "r²SCAN": 0.44, "PBEsol": 0.42}, "principal_values_in_HSE06_MHz": [5.73, 4.5, 4.42], "axis_of_b_in_HSE06": "0.08 0.00 1.00", "quadrupole_coupling_eQVzz/h_MHz": {"HSE06": -2.08, "DD-PBE0": -2.08, "r²SCAN": -2.01, "PBEsol": -1.93}, "η_in_HSE06": 0.38}], "agreement_between_methods": {"about": "Each is against HSE06. The overlap is 1 − Σ|s − s′|/Σ(|s| + |s′|) over all atoms, and is 1 where their spins are the same. The counts and the mean are over the shells above that have a principal value of 5 MHz or more in HSE06, and the mean is of the changes' sizes, in the principal value whose axis lies nearest to that of HSE06's largest. DD-PBE0 has nearly HSE06's share of exact exchange in this host, so their agreement is little test.", "DD-PBE0": {"overlap_of_the_atoms'_spins": 1.0, "shells_with_the_same_sign_of_a": "8 of 8", "same_strongest_shell": true, "mean_change_in_the_largest_principal_value_percent": 0}, "r²SCAN": {"overlap_of_the_atoms'_spins": 0.99, "shells_with_the_same_sign_of_a": "8 of 8", "same_strongest_shell": true, "mean_change_in_the_largest_principal_value_percent": 7}, "PBEsol": {"overlap_of_the_atoms'_spins": 0.96, "shells_with_the_same_sign_of_a": "8 of 8", "same_strongest_shell": true, "mean_change_in_the_largest_principal_value_percent": 11}}, "host_crystal": {"space_group": "P6_3/m", "primitive_cell_Å": ["0.0000 0.0000 -2.9061", "3.8027 -6.5865 0.0000", "-7.6055 0.0000 0.0000"], "supercell_matrix": [[0, 2, 1], [0, 1, -1], [-4, -1, 0]], "nearest_image_Å": 13.2}, "run_times": ["a rough start in PBEsol or PBEsol+U, an HSE06 relaxation, and the couplings in HSE06 and then in the three other methods, in VASP (168 atoms): 3,522 s on 16 vCPUs (AMD EPYC)."]}